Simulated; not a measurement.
{"formula": "YCuHfS4", "space_group": "Imma", "property": "relaxed structure and formation energy", "method": {"name": "r²SCAN", "program": "dft", "known_error": "On compounds other than oxides and halides in our tests, it missed measured formation enthalpies by 0.06 eV per atom and volumes by 1.6% on average. Its competing phases and elements may have used any of our builds. Put on one zero, their energies agreed within 0.13 meV per atom in nine of ten, but about one magnetic run in fifty ended in another state."}, "notes": ["A learned potential took the relaxation's first steps, and DFT finished it. No distortion of lower symmetry was looked for, except any that an order of spins or orbitals brings, so the crystal may be unstable against one.", "The values with spin–orbit coupling rest on a further run, with no atom moved. All the others leave it out.", "The hull is built from a list of measured and predicted phases of these elements, in the same method. Most of those were relaxed by a learned potential and then loosely by DFT, which in a few left the potential's cell as it was.", "In our tests the cohesive energies of 22 transition metals missed by 0.4 eV per atom on average, and a compound carries its elements' errors in proportion.", "A label such as S1 counts that element's sites, in the structure's order.", "Our list of phases has no other structure of this formula, so none was compared.", "r²SCAN puts Cu's and Ag's filled d levels too high, so such a compound's gap is typically 0.6 to 1.1 eV too narrow, and can close."], "caution": "Some of these results are doubtful; see the notes after them.", "structure": {"cell": {"a": 7.431, "b": 7.594, "c": 10.681}, "sites": [["Y", "4a", 0, 0, 0], ["Cu", "4e", 0, 0.25, 0.6212], ["Hf", "4c", 0.25, 0.25, 0.25], ["S", "8h", 0, 0.0138, 0.2552], ["S", "8i", 0.244, 0.25, 0.4873]], "relaxed_in": "r²SCAN", "before_relaxation": {"source": "a calculated one from the Alexandria database", "space_group": "Imma", "cell": {"a": 7.447, "b": 7.633, "c": 10.722}, "sites": [["Y", "4a", 0, 0, 0], ["Cu", "4e", 0, 0.25, 0.6219], ["Hf", "4c", 0.25, 0.25, 0.25], ["S", "8h", 0, 0.0145, 0.2552], ["S", "8i", 0.2439, 0.25, 0.4871]]}}, "values": {"formation_energy_eV_per_atom": -1.681, "energy_above_hull_meV_per_atom": 10, "cohesive_energy_eV_per_atom": 5.42, "band_gap_eV": 0.27, "gap_is_direct": true, "least_direct_gap_eV": 0.27, "density_g_per_cm3": 5.06, "volume_Å3_per_atom": 21.53, "magnetic_order": "none", "formation_energy_with_spin_orbit_eV_per_atom": -1.679, "band_gap_with_spin_orbit_eV": 0.27, "least_direct_gap_with_spin_orbit_eV": 0.27, "dimensions_of_bonding": 3, "is_polar": false, "nearest_neighbours_Å": {"Cu–S": 2.31, "Hf–S": 2.54, "Y–S": 2.69}, "neighbours": {"Y": "6 S (4 at 2.69 and 2 at 2.73 Å) [YS₆ octahedron, angles 86 to 94°]", "Cu": "4 S (2 at 2.31 and 2 at 2.40 Å) [CuS₄ tetrahedron, angles 104 to 113°]", "Hf": "6 S (2 at 2.54 and 4 at 2.58 Å) [HfS₆ octahedron]", "S1": "1 Cu at 2.40 Å, 2 Hf at 2.58 Å and 1 Y at 2.73 Å", "S2": "1 Cu at 2.31 Å, 1 Hf at 2.54 Å and 2 Y at 2.69 Å"}, "shortest_distances_of_other_pairs_Å": {"Hf–Hf": 3.72, "Y–Hf": 3.77, "Y–Y": 3.8}, "lowest_mixture_of_other_formulas": [{"formula": "Cu4Hf7S16", "space_group": "R3m", "share_of_atoms": 0.551, "formation_energy_eV_per_atom": -1.464, "structure_is_by_analogy": true}, {"formula": "YCuS2", "space_group": "Pnma", "share_of_atoms": 0.245, "formation_energy_eV_per_atom": -1.603, "structure_is_from": "the Materials Project"}, {"formula": "Y2S3", "space_group": "Ia-3", "share_of_atoms": 0.204, "formation_energy_eV_per_atom": -2.408, "structure_is_by_analogy": true}], "energy_above_that_mixture_meV_per_atom": 10}, "notes_on_the_results": {"notes": ["With a gap as narrow as this crystal's, r²SCAN can put the wrong valley lowest, as it does in Ge.", "Through its 6 S, Y shares edges with 2 Y and 4 Hf, and corners with 6 Cu. Through its 4 S, Cu shares corners with 6 Y and 6 Hf. Through its 6 S, Hf shares edges with 4 Y and 2 Hf, and corners with 6 Cu.", "The formation energy is relative to hcp Y (ferromagnetic in r²SCAN, unlike the real metal; the moments lower that metal by about 40 meV per Y atom), fcc Cu, hcp Hf and orthorhombic S₈.", "The Y₂S₃ in the mixture lies 9 meV per atom below a measured form, which is in space group P2_1/m (COD 4030479).", "No moments survive from a start with parallel spins.", "The band gap is direct, at Γ.", "Spin–orbit coupling changes the gap by at most a third, and on average narrows the direct gaps by under a third of the least one, so the bands are taken not to be inverted by it."]}, "run_times": {"relaxation_and_ground_state": ["The learned potential PET-MAD, first guess at the structure, which DFT may not use (14 atoms): 16 s on 4 vCPUs (AMD EPYC).", "r²SCAN single point, 6 runs (14 atoms): from 10 s (48 k-points, light settings) to 15 s (3×3×3 k-mesh, spin-polarised) on 4 vCPUs (AMD EPYC), summing to 72 s.", "r²SCAN relaxation (14 atoms, 72 k-points, 4 steps): 11 s on 16 vCPUs (AMD EPYC).", "r²SCAN single point with band energies (14 atoms, 72 k-points, bands at 92 k-points): 12 s on 16 vCPUs (AMD EPYC).", "r²SCAN single point with band energies (14 atoms, 72 k-points, bands at 4 k-points): 11 s on 4 vCPUs (AMD EPYC).", "r²SCAN+SOC single point with band energies, 2 runs (14 atoms, 48 k-points): 14 s (bands at 9 k-points) and 17 s (with a search for the band edges over many further k-points) on 16 vCPUs (AMD EPYC).", "Together these used 21 vCPU-minutes."]}}